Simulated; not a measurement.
{"reaction": "[Sc(C₆H₆O₇)(H₂O)₄]⁺ ⇌ [Sc(C₆H₅O₇)(H₂O)₄] + H⁺", "what": "Loss of a proton from Sc(III) with 1 × citrate, at a net charge of +1", "ligand": {"name": "citrate", "as_a_neutral_molecule": "C₆H₈O₇", "SMILES_without_its_movable_protons,_and_with_its_donors_numbered": "[O-:1]C(CC([O-:4])=[O:5])(CC([O-:6])=[O:7])C([O-:2])=[O:3]"}, "about": "An equilibrium in water at 25 °C and infinite dilution, of the sort that decides what wet etches, cleans and polishes dissolve and keep in solution. A complex here has one central atom, and is given in its lowest form found, with whatever number of bound waters that has. Ions and ligands are crossed to fill series, so many of these species would really precipitate, polymerise or react further, or form too slowly to be seen, and none of that is considered.", "series": ["Loss of a proton from M(III) with 1 × citrate, at a net charge of +1", "Loss of a proton from Sc(III) with 1 × L, at a net charge of +1", "Loss of a proton from Sc(III) with n × citrate, at a net charge of +4 − 3n", "Loss of a proton from Sc(III) with 1 × citrate, at a net charge of q"], "method": {"solvent": "There are two models of the water, both inside a continuum. The fuller one gives each solute 12 explicit outer waters, beyond any that are bound to its centre. The other has no outer waters. The continuum has no hydrogen bonds, and hydrates small or highly charged ions too weakly, so without outer waters a reaction that neutralises charge is often too favourable by many powers of ten.", "structures": "The learned potential OrbMol-v2, with a cheap continuum and corrections from DFT, searched the number of bound waters, the donors, the protons' places, the shape and the conformation. The lowest forms were then relaxed in B3LYP-D4 by PySCF, in C-PCM water with SMD's radii, with def2-SVP on H to F, def2-TZVP on heavier atoms (less the main groups' f functions), and diffuse functions on N, chalcogens and halogens. They were ranked by their free energy in ωB97M-V, the main method, less 8 kJ/mol for each bound water, which is our estimate of its gain from outer waters. The lowest was given outer waters, as were any close second and any likely form with one or two more bound waters, which may last only among outer ones. The lowest of those was then taken, by that method and the potential's vibrations, or by DFT's own where those were in doubt. It's used in every method. The model with no outer waters uses the form from which that cluster was begun, which needn't be its own lowest. Except under its clusters, a species is described below as it is with no outer waters.", "outer_waters": "The learned potential searched about 250 arrangements of the outer waters on that form, and B3LYP-D4 relaxed the whole of the likeliest cluster in which the solute keeps its protons and ligands. Its vibrations are from one-sided differences of DFT's forces, less the potential's estimate of their anharmonic error. A solute X has the chemical potential of X(H₂O)₁₂, less that of (H₂O)₁₂ at a twelfth of the liquid's concentration. One minimum so stands for the liquid's many arrangements. Bound waters may come off as it relaxes, which leaves more than 12 outer ones, and those further ones are subtracted at water's own chemical potential. The solute's conformation isn't searched again among the waters, so it may keep an inner hydrogen bond that they would really open. A free ligand, or an ion with only water's ligands, usually has the mean of two or three independent searches. Any CCSD(T) value with outer waters is ωB97M-V's, plus what CCSD(T) changes in the reaction without them, in which each proton is for this counted as H₃O⁺ less H₂O. There is none if a species has another form among the waters.", "free_energies": "All methods share the terms for nuclear motion: a rigid rotor with B3LYP-D4's unscaled harmonic vibrations, from differences of its forces, with Grimme's free-rotor entropy for modes under about 100 cm⁻¹. Small imaginary wavenumbers, which waters' nearly free turns often give, count as real. The terms include the spin's multiplicity and the symmetry number, which for a complex and its clusters is that of its donors on the nearest ideal polyhedron, halved if it's chiral and its ligand isn't. A linear complex has the whole molecule's, if that is larger. Other forms, conformers and orbital degeneracy aren't counted. Solutes are at 1 mol/L, and water is the pure liquid.", "energies": "Final energies are single points by PySCF, in the def2-TZVPD basis with density fitting, in SMD's continuum of water at 25 °C, with SMD18's radii for Br and I and at least 2 Å for each metal. Elements past Kr have def2's scalar-relativistic core potentials, and there is no other relativity, no spin–orbit coupling and no counterpoise correction. The second continuum is C-PCM, with 1.2 times the van der Waals radii (1.32 Å for H, and at least 2.4 Å for metals) and no surface tensions. The values in a vacuum are on the same structures. There most ions with two or more negative charges don't bind their last electrons, which only the basis holds in.", "water": "With outer waters, a water molecule's chemical potential is the step from (H₂O)₁₂ to (H₂O)₁₃, by the means of about 16 searches of each. Without them, it's that of one molecule in the continuum, at 55.34 mol/L.", "protons": "With outer waters, the proton's chemical potential is calculated, as the step from (H₂O)₁₂ to H⁺(H₂O)₁₂. Without them it isn't calculated: its hydration free energy is −1112.5 kJ/mol, which Tissandier and colleagues derived from measurements (as given by Kelly, Cramer and Truhlar, J. Phys. Chem. B 111, 408).", "properties": "Charges, spins and Wiberg's bond orders are of ωB97M-V's orbitals in SMD, in intrinsic atomic orbitals that are built on the free atoms' Hartree–Fock orbitals. The frontier levels are that calculation's too, where the lowest empty one is often a diffuse state, and the dipole is about the centre of mass.", "tests": "Of 464 species that were searched again with twice the starts, 13 came out over 14 kJ/mol lower with outer waters, which is 2.5 powers of ten in a constant, and 13 as much higher. The largest fall was 25 kJ/mol. Of 925 searches of outer waters on ions that had several, 1 ended over 25 kJ/mol above their middle one, or the lower of two. Such a stray is left out, but wouldn't be noticed in a complex with a ligand, which nearly always has only one. In 189 reactions with no outer waters, ωB97M-V/def2-QZVPPD was 2.9 kJ/mol from the main method on average (4.2% of their free energies' mean size). In 189 reactions with no outer waters, ωB97M-V by Psi4 was 0.9 kJ/mol from the main method on average (1.3% of their free energies' mean size).", "runs": "The runs below include those on rival forms, whose warnings needn't apply to the forms that are used."}, "results": [{"model": "with 12 outer waters", "equation": "[Sc(C₆H₆O₇)(H₂O)₄]⁺ ⇌ [Sc(C₆H₅O₇)(H₂O)₄] + H⁺", "known_error": "Against 183 pKa values of complexes and oxoacids that were measured, or follow from measured constants, ωB97M-V's values with 12 outer waters were 1.6 powers of ten off on average (26% of their mean size), with a mean error of −0.3. The other methods' average misses were: PBE0-D3(BJ) 2.2, r²SCAN-D4 2.6, CCSD(T) 2.1 (on 81). Between like-charged cases that differ only in the ion or the ligand, the 1548 changes were off by 55% of their measured mean size, and 90% of the 1221 of a power of ten or more had the right sign. Within one oxidation state, the 563 changes were off by 80% of their measured mean size, and 85% of the 362 of a power of ten or more had the right sign. The check of ωB97M-V, whose marks were 2 powers of ten, 50% and 85%, was missed. For the 50 with this case's charges, the mean error was −0.1, with a standard deviation of 2.5. For the 4 with this ion, the mean error was −0.2. For the 13 with this ligand, the mean error was −0.9, with a standard deviation of 1.4.", "scatter": "Independent searches of one solute's outer waters scatter by about 6 kJ/mol, which here is a standard deviation of about 1.4 in the value.", "pKa": {"ωB97M-V": 3.1, "PBE0-D3(BJ)": 1.2, "r²SCAN-D4": 1.0}, "agreement": "The 3 methods agree in sign, and span 2.1, or 68% of ωB97M-V's value. They share the structures and the model of the water, whose errors aren't in that spread."}, {"model": "with no outer waters", "equation": "[Sc(C₆H₆O₇)(H₂O)₄]⁺ ⇌ [Sc(C₆H₅O₇)(H₂O)₄] + H⁺", "known_error": "Against 184 pKa values of complexes and oxoacids that were measured, or follow from measured constants, ωB97M-V's values with no outer waters were 3.7 powers of ten off on average (61% of their mean size), with a mean error of −1.6. The other methods' average misses were: PBE0-D3(BJ) 3.7, r²SCAN-D4 3.6, LC-ωPBE-D3(BJ) 3.8, CCSD(T) 4.3 (on 98). Between like-charged cases that differ only in the ion or the ligand, the 1583 changes were off by 91% of their measured mean size, and 87% of the 1256 of a power of ten or more had the right sign. Within one oxidation state, the 564 changes were off by 118% of their measured mean size, and 85% of the 363 of a power of ten or more had the right sign. The check of ωB97M-V, whose marks were 2 powers of ten, 50% and 85%, was missed. For the 50 with this case's charges, the mean error was −2.6, with a standard deviation of 3.1. For the 4 with this ion, the mean error was −1.9. For the 13 with this ligand, the mean error was −1.4, with a standard deviation of 2.1.", "pKa": {"ωB97M-V": 0.1, "PBE0-D3(BJ)": 1.9, "r²SCAN-D4": 0.4, "LC-ωPBE-D3(BJ)": 2.4}, "agreement": "The 4 methods agree in sign, and span 2.3. They share the structures and the model of the water, whose errors aren't in that spread.", "in_another_continuum": {"ωB97M-V in C-PCM": -1.8}}], "free_energy's_parts_kJ_per_mol": {"ωB97M-V energy in a vacuum": 1033.8, "ωB97M-V SMD solvation": 133.7, "the protons' cited hydration": -1112.5, "B3LYP-D4 nuclear motion, with spin and symmetry": -54.5, "total with no outer waters": 0.5, "ωB97M-V change to the model with outer waters": 17.1, "total with 12 outer waters": 17.7}, "species": [{"species": "[Sc(C₆H₆O₇)(H₂O)₄]⁺", "spin": "singlet", "coordination_number": 7, "shape": "distorted pentagonal bipyramidal", "opposite_each_other": ["H₂O and carboxyl O (like atom 4) of C₆H₆O₇"], "bonds_to_the_centre": [{"donor": "carboxyl O (like atom 4) of C₆H₆O₇", "B3LYP-D4_lengths_Å": [2.036], "ωB97M-V_bond_orders": [0.54]}, {"donor": "carboxyl O (like atom 2) of C₆H₆O₇", "B3LYP-D4_lengths_Å": [2.125], "ωB97M-V_bond_orders": [0.43]}, {"donor": "alcohol OH of C₆H₆O₇", "B3LYP-D4_lengths_Å": [2.243], "ωB97M-V_bond_orders": [0.29]}, {"donor": "H₂O", "B3LYP-D4_lengths_Å": [2.203, 2.204, 2.218, 2.231], "ωB97M-V_bond_orders": [0.32, 0.34, 0.32, 0.33]}], "ωB97M-V_charges_e": {"Sc": 1.43, "C₆H₆O₇": -1.18, "H₂O, on average": 0.19}, "the_ligands'_movable_protons_are_on": {"alcohol O, bound to the centre": 1, "carboxyl O (like atom 4)": 1}, "most_positive_proton": {"on": "O", "ωB97M-V_charge_e": 0.442, "B3LYP-D4_bond_length_Å": 0.971}, "ωB97M-V_levels_eV": {"highest filled": -10.17, "lowest empty": 0.435}, "ωB97M-V_dipole_D": 24.12, "ωB97M-V_SMD_solvation_energy_kJ_per_mol": -487.9, "B3LYP-D4_zero_point_energy_kJ_per_mol": 602.1, "symmetry_number": 0.5, "searched": {"relaxations by the learned potential": 308, "constitutions ranked by DFT": 32, "forms that DFT began to relax": 9}, "other_forms": [{"form": "[Sc(C₆H₆O₇)(H₂O)₅]⁺", "spin": "singlet", "shape": "capped trigonal prismatic", "donors": {"carboxyl O (like atom 4) of C₆H₆O₇": 1, "carboxyl O (like atom 2) of C₆H₆O₇": 1, "H₂O": 5}, "the_ligands'_movable_protons_are_on": {"alcohol O": 1, "carboxyl O (like atom 4)": 1}, "free_energy_above_it_with_no_outer_waters_kJ_per_mol": {"ωB97M-V": 25.4, "PBE0-D3(BJ)": 24.8, "r²SCAN-D4": 22.3, "LC-ωPBE-D3(BJ)": 31.3}}], "B3LYP-D4_harmonic_wavenumbers_cm⁻¹": "30 46 48 58 67 80 89 108 121 130 154 162 176 187 192 205 208 216 228 237 258 261 280 299 303 312 316 320 331 340 368 374 382 392 408 465 506 533 536 542 560 572 599 602 622 671 718 736 799 827 848 886 907 941 965 1072 1090 1171 1178 1212 1278 1291 1317 1363 1382 1389 1402 1420 1438 1562 1571 1579 1604 1638 1673 1719 3060 3064 3133 3159 3410 3678 3745 3746 3748 3750 3823 3823 3826 3828", "B3LYP-D4_atoms_Å": "Sc 0.000 0.000 0.000; O 1.245 0.325 1.837; C 2.606 0.644 1.478; C 3.326 -0.664 1.126; C 2.725 -1.538 0.027; O 1.487 -1.357 -0.304; O 3.428 -2.418 -0.482; C 3.315 1.320 2.657; C 2.590 2.540 3.164; O 3.384 3.447 3.712; O 1.373 2.668 3.107; C 2.545 1.575 0.235; O 1.458 1.481 -0.443; O 3.499 2.304 -0.047; H 4.368 -0.442 0.859; H 3.356 -1.289 2.035; H 3.364 0.610 3.500; H 4.346 1.576 2.383; O -0.529 0.815 -1.979; O -1.016 -1.078 1.651; O -1.397 -1.460 -0.945; O -1.307 1.609 0.745; H 0.903 1.098 2.349; H 2.854 4.187 4.070; H -0.117 1.663 -2.211; H -1.437 0.837 -2.322; H -1.983 -1.157 1.679; H -0.725 -0.917 2.563; H -1.350 -1.620 -1.902; H -1.504 -2.333 -0.534; H -1.520 1.666 1.690; H -1.153 2.520 0.445", "forms_compared_with_outer_waters": {"about": "Each is from its own search, and as DFT left it. Their free energies are by ωB97M-V and the learned potential's vibrations, and are unsure by about 10 kJ/mol. ", "forms": [{"form": "[Sc(C₆H₆O₇)(H₂O)₄]⁺", "spin": "singlet", "shape": "pentagonal bipyramidal", "donors": {"alcohol OH of C₆H₆O₇": 1, "carboxyl O (like atom 4) of C₆H₆O₇": 1, "carboxyl O (like atom 2) of C₆H₆O₇": 1, "H₂O": 4}, "the_ligands'_movable_protons_are_on": {"alcohol O, bound to the centre": 1, "carboxyl O (like atom 4)": 1}, "free_energy_kJ_per_mol": 0}, {"form": "[Sc(C₆H₆O₇)(H₂O)₅]⁺", "spin": "singlet", "shape": "square antiprismatic", "donors": {"alcohol OH of C₆H₆O₇": 1, "carboxyl O (like atom 4) of C₆H₆O₇": 1, "carboxyl O (like atom 2) of C₆H₆O₇": 1, "H₂O": 5}, "the_ligands'_movable_protons_are_on": {"alcohol O, bound to the centre": 1, "carboxyl O (like atom 4)": 1}, "free_energy_kJ_per_mol": 20}]}, "its_clusters_with_outer_waters": [{"hydrogen_bonds_given_to_the_outer_waters": 9, "hydrogen_bonds_taken_from_them": 4, "ωB97M-V_charge_on_them_e": 0.55, "B3LYP-D4_bonds_to_the_centre_Å": {"carboxyl O (like atom 4) of C₆H₆O₇": [2.069], "carboxyl O (like atom 2) of C₆H₆O₇": [2.188], "alcohol OH of C₆H₆O₇": [2.248], "H₂O": [2.169, 2.179, 2.2, 2.214]}, "ωB97M-V_chemical_potential_less_that_with_no_outer_waters_kJ_per_mol": -47.5}], "the_first_cluster's_B3LYP-D4_atoms_Å": "Sc 0.000 0.000 0.000; O 1.268 0.238 1.841; C 2.668 0.343 1.546; C 3.206 -1.078 1.349; C 2.476 -1.960 0.331; O 1.327 -1.582 -0.119; O 3.009 -3.027 -0.002; C 3.393 1.055 2.705; C 2.752 2.394 2.994; O 3.544 3.430 2.983; O 1.535 2.475 3.199; C 2.809 1.150 0.231; O 1.745 1.235 -0.466; O 3.904 1.643 -0.081; H 4.268 -1.037 1.069; H 3.149 -1.605 2.316; H 3.292 0.434 3.608; H 4.456 1.168 2.468; O -0.103 0.402 -2.139; O -1.239 -0.454 1.721; O -1.590 -1.329 -0.778; O -1.001 1.950 0.192; H 1.019 1.017 2.398; H 3.010 4.311 3.060; H 0.519 0.984 -2.657; H -0.965 0.379 -2.609; H -2.206 -0.253 1.653; H -0.991 -0.261 2.662; H -2.102 -1.016 -1.560; H -2.236 -1.797 -0.197; H -1.102 2.318 1.121; H -0.536 2.661 -0.317; O 0.137 5.215 1.322; H -0.462 4.588 1.775; H 0.395 4.747 0.499; O -1.218 3.033 2.595; H -0.400 2.788 3.061; H -1.957 2.586 3.072; O -3.204 1.524 3.749; H -3.594 0.990 3.018; H -3.947 1.849 4.280; O -3.929 0.070 1.517; H -4.054 -0.862 1.240; H -3.943 0.609 0.692; O 2.249 5.645 2.970; H 1.464 5.500 2.372; H 1.877 5.907 3.826; O -2.733 0.079 -2.795; H -3.214 0.706 -2.203; H -3.313 -0.120 -3.544; O 0.692 3.715 -0.994; H 0.595 3.985 -1.919; H 1.287 2.932 -1.000; O -3.584 1.639 -0.733; H -2.669 1.864 -0.438; H -4.056 2.482 -0.805; O 1.523 1.840 -3.700; H 2.329 2.236 -3.279; H 1.066 2.582 -4.123; O 3.794 2.846 -2.546; H 3.847 2.441 -1.643; H 3.721 3.799 -2.388; O -0.884 0.148 4.329; H -0.995 -0.624 4.904; H -1.751 0.613 4.348; O -3.561 -2.572 0.704; H -4.153 -3.133 0.178; H -3.266 -3.135 1.438"}, {"species": "[Sc(C₆H₅O₇)(H₂O)₄]", "spin": "singlet", "coordination_number": 7, "shape": "distorted pentagonal bipyramidal", "opposite_each_other": ["H₂O and carboxyl O (like atom 4) of C₆H₅O₇"], "bonds_to_the_centre": [{"donor": "alcohol O of C₆H₅O₇", "B3LYP-D4_lengths_Å": [2.039], "ωB97M-V_bond_orders": [0.55]}, {"donor": "carboxyl O (like atom 4) of C₆H₅O₇", "B3LYP-D4_lengths_Å": [2.082], "ωB97M-V_bond_orders": [0.48]}, {"donor": "carboxyl O (like atom 2) of C₆H₅O₇", "B3LYP-D4_lengths_Å": [2.153], "ωB97M-V_bond_orders": [0.4]}, {"donor": "H₂O", "B3LYP-D4_lengths_Å": [2.235, 2.249, 2.261, 2.266], "ωB97M-V_bond_orders": [0.3, 0.3, 0.29, 0.3]}], "ωB97M-V_charges_e": {"Sc": 1.39, "C₆H₅O₇": -2.07, "H₂O, on average": 0.17}, "the_ligands'_movable_protons_are_on": {"carboxyl O (like atom 4)": 1}, "most_positive_proton": {"on": "O", "ωB97M-V_charge_e": 0.438, "B3LYP-D4_bond_length_Å": 0.971}, "ωB97M-V_levels_eV": {"highest filled": -9.557, "lowest empty": 0.488}, "ωB97M-V_dipole_D": 27.58, "ωB97M-V_SMD_solvation_energy_kJ_per_mol": -354.1, "B3LYP-D4_zero_point_energy_kJ_per_mol": 565.9, "symmetry_number": 0.5, "searched": {"relaxations by the learned potential": 308, "constitutions ranked by DFT": 32, "forms that DFT began to relax": 9}, "other_forms": [{"form": "[Sc(C₆H₅O₇)(H₂O)₃]", "spin": "singlet", "shape": "octahedral", "donors": {"alcohol O of C₆H₅O₇": 1, "carboxyl O (like atom 4) of C₆H₅O₇": 1, "carboxyl O (like atom 2) of C₆H₅O₇": 1, "H₂O": 3}, "the_ligands'_movable_protons_are_on": {"carboxyl O (like atom 4)": 1}, "free_energy_above_it_with_no_outer_waters_kJ_per_mol": {"ωB97M-V": 1.1, "PBE0-D3(BJ)": -4.6, "r²SCAN-D4": 4.3, "LC-ωPBE-D3(BJ)": -5.9}}, {"form": "[Sc(C₆H₅O₇)(H₂O)₅]", "spin": "singlet", "shape": "square antiprismatic", "donors": {"alcohol OH of C₆H₅O₇": 1, "carboxyl O (like atom 4) of C₆H₅O₇": 1, "carboxyl O (like atom 2) of C₆H₅O₇": 1, "H₂O": 5}, "the_ligands'_movable_protons_are_on": {"alcohol O, bound to the centre": 1}, "free_energy_above_it_with_no_outer_waters_kJ_per_mol": {"ωB97M-V": 26.0, "PBE0-D3(BJ)": 33.9, "r²SCAN-D4": 27.9, "LC-ωPBE-D3(BJ)": 34.2}}], "B3LYP-D4_harmonic_wavenumbers_cm⁻¹": "28 46 52 65 72 75 90 103 120 137 148 160 167 175 179 195 212 220 229 234 246 256 273 298 309 313 324 329 339 342 358 368 375 415 431 510 518 528 544 548 558 570 574 619 680 721 742 827 854 905 912 940 956 1023 1072 1092 1164 1197 1268 1294 1320 1335 1371 1390 1396 1404 1525 1558 1566 1580 1598 1612 1647 1731 2564 3050 3055 3120 3154 3750 3751 3752 3755 3827 3829 3832 3834", "B3LYP-D4_atoms_Å": "Sc 0.000 0.000 0.000; O -0.042 1.382 1.499; C -0.428 2.669 1.068; C 0.761 3.383 0.396; C 1.442 2.659 -0.765; O 1.243 1.393 -0.921; O 2.199 3.309 -1.503; C -0.908 3.496 2.278; C -1.948 2.798 3.136; O -2.820 3.399 3.750; O -1.839 1.482 3.222; C -1.569 2.500 0.022; O -1.611 1.334 -0.514; O -2.327 3.437 -0.261; H 0.464 4.384 0.051; H 1.540 3.530 1.164; H -0.038 3.675 2.934; H -1.298 4.472 1.968; O 1.438 -1.547 -0.821; O -0.822 -0.698 -1.987; O 1.057 -0.964 1.736; O -1.605 -1.354 0.765; H -1.076 1.198 2.585; H 2.298 -1.654 -0.384; H 1.625 -1.544 -1.774; H -1.683 -0.311 -2.211; H -0.880 -1.641 -2.209; H 1.069 -1.926 1.866; H 0.860 -0.571 2.601; H -1.681 -1.472 1.725; H -2.508 -1.212 0.440", "forms_compared_with_outer_waters": {"about": "Each is from its own search, and as DFT left it. Their free energies are by ωB97M-V and the learned potential's vibrations, and are unsure by about 10 kJ/mol. ", "forms": [{"form": "[Sc(C₆H₅O₇)(H₂O)₄]", "spin": "singlet", "shape": "capped octahedral", "donors": {"alcohol O of C₆H₅O₇": 1, "carboxyl O (like atom 4) of C₆H₅O₇": 1, "carboxyl O (like atom 2) of C₆H₅O₇": 1, "H₂O": 4}, "the_ligands'_movable_protons_are_on": {"carboxyl O (like atom 4)": 1}, "free_energy_kJ_per_mol": 0}, {"form": "[Sc(C₆H₅O₇)(H₂O)₄]", "spin": "singlet", "shape": "capped trigonal prismatic", "donors": {"alcohol O of C₆H₅O₇": 1, "carboxyl O (like atom 4) of C₆H₅O₇": 1, "carboxyl O (like atom 2) of C₆H₅O₇": 1, "H₂O": 4}, "the_ligands'_movable_protons_are_on": {"carboxyl O (like atom 4)": 1}, "free_energy_kJ_per_mol": 37}]}, "its_clusters_with_outer_waters": [{"hydrogen_bonds_given_to_the_outer_waters": 7, "hydrogen_bonds_taken_from_them": 7, "ωB97M-V_charge_on_them_e": 0.18, "B3LYP-D4_bonds_to_the_centre_Å": {"alcohol O of C₆H₅O₇": [2.074], "carboxyl O (like atom 2) of C₆H₅O₇": [2.183], "carboxyl O (like atom 4) of C₆H₅O₇": [2.185], "H₂O": [2.166, 2.208, 2.228, 2.232]}, "ωB97M-V_chemical_potential_less_that_with_no_outer_waters_kJ_per_mol": -37.4}], "the_first_cluster's_B3LYP-D4_atoms_Å": "Sc 0.000 0.000 0.000; O 0.414 1.445 1.429; C 0.090 2.773 1.072; C 1.207 3.380 0.202; C 1.520 2.623 -1.083; O 1.257 1.369 -1.149; O 2.049 3.247 -2.026; C -0.108 3.618 2.348; C -1.030 2.990 3.379; O -1.744 3.644 4.125; O -0.985 1.668 3.460; C -1.201 2.739 0.213; O -1.465 1.593 -0.286; O -1.862 3.769 -0.001; H 0.975 4.423 -0.051; H 2.135 3.386 0.798; H 0.875 3.725 2.839; H -0.472 4.623 2.107; O 1.515 -1.454 -0.681; O -0.808 -0.484 -1.951; O 0.621 -1.160 1.798; O -1.864 -1.086 0.575; H -0.374 1.345 2.686; H 2.346 -1.416 -0.128; H 1.809 -1.269 -1.601; H -1.014 0.211 -2.639; H -0.703 -1.369 -2.381; H 0.574 -2.152 1.766; H 0.163 -0.909 2.614; H -2.079 -1.043 1.555; H -2.655 -0.723 0.106; O 3.003 1.088 2.169; H 3.012 0.954 3.128; H 2.048 1.234 1.936; O -3.823 0.342 -0.720; H -3.931 0.087 -1.649; H -3.075 0.984 -0.717; O 1.238 2.189 -4.450; H 1.575 2.601 -3.617; H 1.605 1.288 -4.407; O -1.346 1.418 -3.728; H -1.836 2.166 -3.313; H -0.469 1.780 -3.998; O -1.439 -3.671 -0.265; H -1.687 -2.760 0.031; H -2.251 -4.197 -0.205; O -2.427 -0.932 3.160; H -2.038 -0.100 3.483; H -1.917 -1.662 3.591; O 3.734 -1.156 0.789; H 3.868 -1.873 1.427; H 3.499 -0.362 1.338; O -2.822 3.499 -2.591; H -3.755 3.238 -2.576; H -2.573 3.603 -1.641; O -0.630 -3.035 -2.831; H -0.890 -3.381 -1.944; H 0.291 -3.312 -2.951; O 0.297 -3.819 1.816; H 1.037 -4.436 1.712; H -0.298 -3.948 1.035; O 2.273 -0.260 -3.080; H 3.237 -0.179 -3.130; H 1.984 0.455 -2.460; O -1.085 -3.117 4.134; H -0.554 -3.441 3.371; H -0.437 -2.944 4.835"}], "run_times": ["a search by a learned potential (OrbMol-v2, with a cheap continuum), with single points and forces by B3LYP-D4 in C-PCM water in PySCF, 2 runs (37 to 41 atoms): 1,374 to 1,616 s each on 16 vCPUs (AMD EPYC).", "relaxation of the likeliest forms by B3LYP-D4 in C-PCM water, in PySCF, 2 runs (37 to 38 atoms): 1,642 to 1,947 s each on 16 vCPUs (AMD EPYC, Intel Xeon).", "a search by a learned potential (OrbMol-v2, with a cheap continuum), with single points by B3LYP-D4 in C-PCM water in PySCF (3 atoms): 18 s on 8 vCPUs (AMD EPYC).", "relaxation of the likeliest forms by B3LYP-D4 in C-PCM water, in PySCF (3 atoms): 17 s on 4 vCPUs (AMD EPYC).", "vibrations by B3LYP-D4 in C-PCM water, in PySCF (3 atoms): 5 s on 4 vCPUs (AMD EPYC).", "def2-TZVPD single points in PySCF, in four functionals in SMD water, and in ωB97M-V also in C-PCM and a vacuum (3 atoms): 11 s on 4 vCPUs (AMD EPYC).", "def2-TZVPD single points in PySCF, in four functionals in SMD water, and in ωB97M-V also in C-PCM and a vacuum, 4 runs (28 to 32 atoms): 1,349 to 1,859 s each on 8 vCPUs (AMD EPYC, Intel Xeon).", "def2-TZVPD single points in PySCF, in four functionals in SMD water, and in ωB97M-V also in C-PCM and a vacuum, 4 runs (34 to 38 atoms): 951 to 1,346 s each on 16 vCPUs (AMD EPYC, Intel Xeon).", "vibrations by B3LYP-D4 in C-PCM water, in PySCF, 4 runs (31 to 35 atoms): 1,154 to 2,019 s each on 32 vCPUs (AMD EPYC, Intel Xeon).", "a search for forms with more bound waters by a learned potential (OrbMol-v2, with a cheap continuum), with single points by B3LYP-D4 in C-PCM water in PySCF, 2 runs (34 to 35 atoms): 179 to 219 s each on 8 vCPUs (AMD EPYC, Intel Xeon).", "a search of outer waters by a learned potential (OrbMol-v2, with a cheap continuum), 4 runs (67 to 71 atoms): 1,121 to 2,554 s each on 32 vCPUs (AMD EPYC, Intel Xeon).", "relaxation with outer waters by B3LYP-D4 in C-PCM water, in PySCF, 4 runs (67 to 71 atoms): 961 to 2,308 s each on 32 vCPUs (AMD EPYC, Intel Xeon).", "def2-TZVPD single points in PySCF, in three functionals in SMD water, 4 runs (67 to 71 atoms): 781 to 1,337 s each on 60 vCPUs (AMD EPYC, Intel Xeon).", "vibrations with outer waters by B3LYP-D4 in C-PCM water, in PySCF, 10 runs (67 to 68 atoms): 2,913 to 5,810 s each on 32 vCPUs (AMD EPYC, Intel Xeon).", "vibrations by B3LYP-D4 in C-PCM water, in PySCF (28 atoms): 1,605 s on 16 vCPUs (AMD EPYC)."]}